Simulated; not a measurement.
{"property": "core-level binding energies and their shifts (XPS)", "surface": "bare Cu(111)", "species": "GeF4 (germanium tetrafluoride), adsorbed whole. Its Ge is bonded to 1 Cu of the surface; 3 of its F are each bonded to 1 Cu of the surface.", "structure_from": "r²SCAN+rVV10 in our DFT code relaxed it, after a search with a learned potential. It's the lowest structure found in which the adsorbate stays whole, but the search also met a lower product of a reaction. In that functional it lies at -1.15 eV from the clean slab and the free adsorbate.", "series": ["Core levels after adsorption of compounds of Ge on bare Cu(111), changing the ligands", "Core levels after adsorption of the compounds MF4 on bare Cu(111), changing the central atom M", "Core levels after adsorption of GeF4 on the metals, nitrides and oxides that meet in selective deposition, changing the surface"], "slab": "The slab was cut from the bulk crystal, with 4 atomic layers. The lowest 2 are held at the bulk's places. Here its cell has 64 Cu, Ge and 4 F in all, on 0.88 nm², which makes 1.14 of the added species per nm².", "definition": "A binding energy is the energy that takes one electron out of that atom's core shell, with the other electrons relaxed and the nuclei held, as in the main line of an X-ray photoelectron spectrum (XPS). It counts from the Fermi level. For a shift from a gas, the clean face's work function is added. A shift is this line less the other, so that a positive one is a higher binding energy. Its initial-state part is the change in the depth of the shell's Kohn–Sham level without a hole, and its final-state part is the rest, which is negative where the hole is better screened. Satellites, multiplets and vibrations are left out.", "method": "Plane-wave PAW DFT in VASP 6.6.1, in r²SCAN, RPBE and PBEsol, all on that one structure, with a cutoff of 450 eV, real-space projectors, Gaussian smearing of 0.15 eV, a shifted 4×4 mesh, and the Coulomb kernel cut off across the vacuum. The PAW files are Cu, Ge_d and F. Each energy is the difference of two self-consistent total energies, with and without the hole (ΔSCF). The hole is spherical and has no spin, and the rest of the core is frozen. The runs have no spin. The electron goes to the Fermi level. Our own classical correction, for a charge and its mirror image with the calculated dipole, takes out the repulsion of the hole's periodic images. Ge's 3d shell is in the valence, so a hole in its 3p shell stands in for one in 3d. Charges are Bader's, from critic2, and count the hole's own. They're only a rough guide to a shift, since a hole makes its atom's basin swell, and the border between two atoms of one element moves easily. So a species' gain of Bader electrons overstates what the hole draws from the slab, most of all where its atom is bonded to the surface. A bond here is a distance within about 0.4 Å of the sum of two covalent radii.", "scale": "The calculation gives only differences, so each functional is made to match one measured line of each element, which no shift depends on: Ge 3d5/2 at 36.85 eV in GeH4 gas (our estimate from the unresolved doublet's 36.9 eV in Perry and Jolly, 1973, on a later calibration); F 1s at 694.31 eV in HF gas (as given by Beach, 1985); Cu 2p3/2 at 932.7 eV from the Fermi level in copper (as given by the X-Ray Data Booklet).", "known_errors": "Our lab check was on faces of metals, clean and with atoms or small molecules. r²SCAN missed 19 measured shifts of the substrate's own top atoms by 0.07 eV on average, or 20% of their mean size (RPBE by 0.06 eV and PBEsol by 0.06 eV), and by 0.1 at most, and had the right sign in 15 of the 15 of 0.2 eV or more. It missed 34 binding energies by 0.20 eV on average, or 0.05% (RPBE by 0.26 eV and PBEsol by 0.27 eV), and by 0.7 at most. In a change of those from one species or surface to another it missed by 0.29 eV, or 23% of the changes' mean size. That met our own marks. It had no case like this one, with such a species on this sort of substrate, so these values' errors may be larger. On the molecules by which we chose the PAW files, r²SCAN's shifts differed on average from those of all-electron PySCF, whose whole core relaxes, by 0.04 eV for Ge (1%; 5 molecules; 0.10 eV in the final-state part alone), 0.03 eV for F (3%; 8 molecules; 0.01 eV in the final-state part alone) and 0.09 eV for Cu (16%; 3 molecules; 0.10 eV in the final-state part alone). In tests on Al, Cu or Ru, a line moved by 0.02 eV on average and 0.07 at most with the holes twice as far apart, at the same coverage (6 holes, in PBEsol); by 0.01 eV on average and 0.02 at most with a finer k-mesh (6 holes, in PBEsol); by 0.04 eV on average and 0.14 at most with a cutoff of 600 eV and exact projectors (6 holes, in r²SCAN). At the top of a tall species the holes' distance moved one by 0.11 eV. No thicker slab of a metal was tested. No shift of a surface species from a free molecule was checked against measurements, and such a one also has the error of the face's vacuum level. The lines are for this coverage, and include the field of the species in the other cells. In three PBEsol tests outside metals, a quarter of the coverage moved a line by 0.14 to 0.37 eV, or 14 to 27% of the species' change to the vacuum level. A line also depends on its structure: bonds 0.02 Å shorter moved one molecule's Hf 4f by 0.22 eV.", "substrate": {"about": "Its own lines are of a hole in a supercell of 64 atoms of the bulk crystal, at the slab's calculated lattice. The scales' crystals have lattices of their own, so even a pure metal's line can differ a little from the one that sets its scale.", "binding_energy_eV": {"Cu 2p3/2": {"r²SCAN": 932.8, "RPBE": 932.81, "PBEsol": 932.81}}, "clean_face's_work_function_eV": {"r²SCAN": 4.85, "RPBE": 4.61, "PBEsol": 4.92}, "work_function_with_the_species_in_r²SCAN_eV": 6.23}, "lines": [{"line": "Ge 3d5/2", "atom": "Ge1", "which_is": "Ge in GeF4, bonded to 4 F, and to Cu of the surface", "atoms_like_it_with_itself": 1, "bond_lengths_ang": {"F": [1.71, 1.82, 1.97, 1.97], "surface Cu": [2.31]}, "height_over_the_clean_face's_outermost_heavy_atom_ang": 2.1, "binding_energy_eV": {"r²SCAN": 30.04, "RPBE": 30.09, "PBEsol": 29.98}, "shifts": [{"from": "free GeF4's Ge bonded to 4 F", "eV": {"r²SCAN": -6.17, "RPBE": -6.11, "PBEsol": -5.99}, "initial-state_part_in_r²SCAN_eV": -2.47, "final-state_part_in_r²SCAN_eV": -3.7}], "in_r²SCAN": {"bader_charge_without_and_with_the_hole_e": [1.83, 1.99], "species'_gain_of_bader_electrons_with_the_hole": 0.73, "correction_for_the_hole's_images_already_included_eV": -0.03}}, {"line": "F 1s", "atom": "F2", "which_is": "F in GeF4, bonded to Ge, and to Cu of the surface", "atoms_like_it_with_itself": 2, "bond_lengths_ang": {"Ge": [1.97], "surface Cu": [2.01]}, "height_over_the_clean_face's_outermost_heavy_atom_ang": 2.0, "binding_energy_eV": {"r²SCAN": 682.97, "RPBE": 682.96, "PBEsol": 683.01}, "shifts": [{"from": "free GeF4's F bonded to Ge", "eV": {"r²SCAN": -6.03, "RPBE": -6.08, "PBEsol": -5.9}, "initial-state_part_in_r²SCAN_eV": -2.33, "final-state_part_in_r²SCAN_eV": -3.7}], "in_r²SCAN": {"bader_charge_without_and_with_the_hole_e": [-0.73, -0.05], "species'_gain_of_bader_electrons_with_the_hole": 0.5, "correction_for_the_hole's_images_already_included_eV": -0.03}}, {"line": "F 1s", "atom": "F3", "which_is": "F in GeF4, bonded to Ge, and to Cu of the surface", "atoms_like_it_with_itself": 1, "bond_lengths_ang": {"Ge": [1.82], "surface Cu": [2.11]}, "height_over_the_clean_face's_outermost_heavy_atom_ang": 2.1, "binding_energy_eV": {"r²SCAN": 683.87, "RPBE": 683.82, "PBEsol": 683.85}, "shifts": [{"from": "free GeF4's F bonded to Ge", "eV": {"r²SCAN": -5.13, "RPBE": -5.23, "PBEsol": -5.07}, "initial-state_part_in_r²SCAN_eV": -1.76, "final-state_part_in_r²SCAN_eV": -3.37}], "in_r²SCAN": {"bader_charge_without_and_with_the_hole_e": [-0.72, -0.04], "species'_gain_of_bader_electrons_with_the_hole": 0.49, "correction_for_the_hole's_images_already_included_eV": -0.04}}, {"line": "F 1s", "atom": "F4", "which_is": "F in GeF4, bonded to Ge", "atoms_like_it_with_itself": 1, "bond_lengths_ang": {"Ge": [1.71]}, "height_over_the_clean_face's_outermost_heavy_atom_ang": 3.8, "binding_energy_eV": {"r²SCAN": 683.99, "RPBE": 683.99, "PBEsol": 683.97}, "shifts": [{"from": "free GeF4's F bonded to Ge", "eV": {"r²SCAN": -5.02, "RPBE": -5.05, "PBEsol": -4.94}, "initial-state_part_in_r²SCAN_eV": -2.34, "final-state_part_in_r²SCAN_eV": -2.68}], "in_r²SCAN": {"bader_charge_without_and_with_the_hole_e": [-0.69, 0.01], "species'_gain_of_bader_electrons_with_the_hole": 0.59, "correction_for_the_hole's_images_already_included_eV": -0.22}}, {"line": "Cu 2p3/2", "atom": "Cu5", "which_is": "surface Cu bonded to 9 Cu, and to F of the species", "atoms_like_it_with_itself": 3, "bond_lengths_ang": {"Cu": "2.50 to 2.60", "species F": [2.02]}, "height_over_the_clean_face's_outermost_heavy_atom_ang": 0.1, "binding_energy_eV": {"r²SCAN": 932.32, "RPBE": 932.32, "PBEsol": 932.33}, "shifts": [{"from": "the substrate's own line", "eV": {"r²SCAN": -0.48, "RPBE": -0.49, "PBEsol": -0.48}, "initial-state_part_in_r²SCAN_eV": -0.48, "final-state_part_in_r²SCAN_eV": 0.0}], "in_r²SCAN": {"bader_charge_without_and_with_the_hole_e": [0.22, 0.72], "correction_for_the_hole's_images_already_included_eV": 0.0}}, {"line": "Cu 2p3/2", "atom": "Cu6", "which_is": "surface Cu bonded to 9 Cu, and to Ge of the species", "atoms_like_it_with_itself": 1, "bond_lengths_ang": {"Cu": "2.44 to 2.65", "species Ge": [2.31]}, "height_over_the_clean_face's_outermost_heavy_atom_ang": -0.1, "binding_energy_eV": {"r²SCAN": 932.98, "RPBE": 932.99, "PBEsol": 932.98}, "shifts": [{"from": "the substrate's own line", "eV": {"r²SCAN": 0.18, "RPBE": 0.18, "PBEsol": 0.17}, "initial-state_part_in_r²SCAN_eV": 0.25, "final-state_part_in_r²SCAN_eV": -0.07}], "in_r²SCAN": {"bader_charge_without_and_with_the_hole_e": [-0.09, 0.42], "correction_for_the_hole's_images_already_included_eV": 0.0}}], "agreement_of_the_functionals": {"shifts_whose_sign_they_agree_on": 6, "shifts_whose_sign_they_disagree_on": 0, "their_mean_span": "0.11 eV, or 3% of the shifts' mean size"}, "clean_face's_top_atoms'_binding_energies_in_r²SCAN_eV": ["Cu bonded to 9 Cu, 0.0 Å deep: 932.48", "Cu bonded to 12 Cu, 2.0 Å deep: 932.77"], "structure": {"about": "In Å, with z along the outward normal. The atoms with lines are numbered, and the rest of the species and the slab's nearest atoms follow.", "cell_ang": [[10.07, 0.0, 0.0], [-5.035, 8.721, 0.0], [0.0, 0.0, 20.0]], "atoms": ["Ge1 0.00 0.00 0.00", "F2 1.60 -1.15 -0.08", "F3 -0.92 -1.58 -0.01", "F4 0.21 0.36 1.66", "Cu5 -2.19 0.65 -2.05", "Cu6 0.40 0.67 -2.18", "F -1.78 0.82 -0.09", "Cu 1.67 -1.59 -2.05", "Cu -0.92 -1.62 -2.12", "Cu 1.63 1.34 -4.18", "Cu -0.90 1.33 -4.16", "Cu 1.63 2.81 -2.13", "Cu 0.37 -0.85 -4.13", "Cu -3.39 1.33 -4.14", "Cu -4.69 0.62 -2.15", "Cu -3.43 2.82 -2.14", "Cu 2.90 0.64 -2.14", "Cu -0.89 2.83 -2.14", "Cu -2.14 -0.82 -4.13", "Cu -3.44 -1.58 -2.15", "Cu 2.86 4.95 -2.15", "Cu -5.91 -1.57 -2.14", "Cu -4.67 4.95 -2.15", "Cu 0.37 3.51 -4.16", "Cu -7.20 -0.84 -4.14", "Cu -2.15 3.52 -4.16", "Cu -2.14 4.96 -2.14", "Cu -4.66 -0.84 -4.17"]}, "run_times": ["the ground state of a slab in VASP, in PBEsol and then RPBE and then r²SCAN (69 atoms): 1,590 s on 16 vCPUs (Intel Xeon).", "a core hole of a slab in VASP, in PBEsol and then RPBE and then r²SCAN, 6 runs (69 atoms): 1,488 to 2,308 s each on 16 vCPUs (AMD EPYC, Intel Xeon)."]}